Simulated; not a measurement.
{"formula": "(O2)PbF5", "space_group": "P-1", "property": "band gap", "method": {"name": "HSE06, without phonons or spin–orbit coupling, but for the values that name the coupling", "program": "dft", "known_error": "We have no test on such magnets, and in our tests on 44 magnetic insulators of 3d metals HSE06 missed the measured gap by 0.7 eV on average."}, "notes": ["That is with the moments along c, and is only an estimate, since a magnet's band edges may be other states in the two methods.", "Coordinates of k are in the reciprocal axes of the conventional cell.", "The remaining notes are on the crystal's structure and ground state.", "r²SCAN+rVV10 can choose the wrong magnetic order, or give one to a crystal that really has none."], "caution": "The crystal's structure or ground state is in some doubt; see the notes after the results.", "structure": {"cell": {"a": 4.291, "b": 4.877, "c": 6.599, "alpha": 76.89, "beta": 72.1, "gamma": 67.46}, "sites": [["Pb", "1a", 0, 0, 0], ["O", "2i", 0.4947, 0.4001, 0.4722], ["F", "1d", 0.5, 0, 0], ["F", "2i", 0.0486, 0.2138, 0.6947], ["F", "2i", 0.2475, 0.6076, 0.8651]], "relaxed_in": "r²SCAN+rVV10", "starting_structure": "a calculated one from the Alexandria database"}, "values": {"band_gap_eV": 2.92, "gap_type": "direct", "valence_top_at": "zone-boundary point k = (0, 0.5, 0.5)", "conduction_bottom_at": "zone-boundary point k = (0, 0.5, 0.5)", "least_direct_gap_eV": 2.92, "band_gap_with_spin_orbit_eV": 2.92, "sizes_of_the_largest_moments_within_atomic_spheres_μB": {"O": 0.28}}, "ground_state": {"method": "r²SCAN+rVV10", "program": "dft", "energy_above_hull_meV_per_atom": 6, "band_gap_eV": 1.38, "band_gap_with_spin_orbit_eV": 1.37, "magnetic_order": "ferromagnetic", "kind_of_order_is_decided_in_this_method": false}, "notes_on_the_results": {"notes": ["Both edges belong to the majority spin.", "Spin–orbit coupling doesn't change the gap in r²SCAN+rVV10 on this structure, and so is taken not to change HSE06's.", "The remaining notes are on the crystal's structure and ground state.", "The magnetic order is undecided, since the lowest states are too close to rank with confidence.", "The gap depends on the order: in r²SCAN+rVV10 and on the same k-points, another state, with opposed spins and no net moment, has a gap that is 0.07 eV wider."]}, "run_times": {"this_property": ["HSE06 single point with band energies (8 atoms, 60 k-points, bands at 6 k-points, spin-polarised): 17 s on 16 vCPUs (AMD EPYC)."]}}